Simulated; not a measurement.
{"material": "Mg(0001) on B-ended HfB₂(0001) (aluminium diboride structure)", "family": "metal films on borides", "design": {"metal": "Mg(0001)", "substrate": "HfB2(0001):B"}, "interface": "Mg(0001) on B-ended HfB₂(0001) (aluminium diboride structure)", "metal_structure": "hcp", "model": "A clean film on a clean face, at 0 K. It is strained to a common cell with at least six of its atoms to a layer, and never to a smaller one or a multiple of that, even where the two lattices match, so it usually meets the face at many different sites. The work of adhesion is the work to part them, or twice the metal's surface energy if that is less. The contact angle follows from it by the Young–Dupré equation.", "method": "r²SCAN+rVV10 with PAW at 450 eV, in the DFT code. The learned potential PET-MAD searched for the face's reconstruction and the film's placing, and DFT relaxed the lowest that it found, with the ceramic's lower half held and the film's outer layers rigid. There is no dipole correction. Each material's crystal and surface energy, and an insulator's band edges, were calculated once beforehand, and aren't among this design's timed runs.", "check_against_measurements": {"summary": "The work of adhesion was compared with published wetting, mostly read at second hand (Samsonov 1973, Passerone 2006 and 2007, and others). Nearly all is of liquid drops, whose works were divided by 0.78, the median ratio of the liquids' measured tensions to the calculated surface energies. On 18 pairs, changes were 1.21 J/m² off, against 1.36 for predicting none. All 18 were calculated to wet fully, though 13 were measured at over 90°, perhaps on oxidised faces. Each value is then twice the metal's surface energy, whatever the substrate. With one disputed pair, Cu on TiB₂, the method is no better than predicting no change. The height is unchecked. Those pairs are all on TiB₂, ZrB₂ and HfB₂, so the other borides are unchecked, as are films of Sb, Bi and compounds.", "properties": {"work of adhesion": {"bar": "missed, with an error in a change of 1.21 J/m² where at most 0.45 was allowed, and 55% of signs right where 80% were needed", "least_change_taken_as_resolved": "1.3 J/m²"}}}, "caution": "Some of these results are doubtful; see the notes after them.", "work_of_adhesion_J_per_m2": 1.33, "work_to_part_J_per_m2": 4.02, "work_to_part_before_sides_relax_J_per_m2": 4.4, "work_to_part_by_PET_MAD_J_per_m2": 3.34, "given_back_as_sides_relax_J_per_m2": {"film": 0.23, "ceramic": 0.16}, "contact_angle_degrees": 0, "metal_surface_energy_J_per_m2": 0.66, "ceramic_surface_energy_mean_of_both_faces_J_per_m2": 4.41, "first_layer_above_highest_ceramic_atom_angstrom": 1.71, "first_layer_to_nearest_ceramic_atom": {"Mg–Hf": {"least_angstrom": 3.43, "mean_angstrom": 3.45, "film_atoms": 7, "film_atoms_near_the_least": 7, "near_means_within_angstrom": 0.35}, "Mg–B": {"least_angstrom": 2.45, "mean_angstrom": 2.47, "film_atoms": 7, "film_atoms_near_the_least": 7, "near_means_within_angstrom": 0.35}}, "in_the_top_angstrom_of_a_cell_of_the_bare_face": "2 B", "area_angstrom2": 59.5, "film_principal_strains": [-0.0162, -0.0162], "angle_as_laid_between_film_shortest_in_plane_bond_and_face_shortest_repeat_degrees": 21.8, "k_mesh": [4, 4, 1], "structure_relaxed_by_PET_MAD": {"cell_angstrom": [[-7.831, 2.713, 0.0], [1.566, -8.138, 0.0], [0.0, 0.0, 29.24]], "elements": ["Hf", "Hf", "Hf", "Hf", "Hf", "Hf", "Hf", "B", "B", "B", "B", "B", "B", "B", "B", "B", "B", "B", "B", "B", "B", "Hf", "Hf", "Hf", "Hf", "Hf", "Hf", "Hf", "B", "B", "B", "B", "B", "B", "B", "B", "B", "B", "B", "B", "B", "B", "Hf", "Hf", "Hf", "Hf", "Hf", "Hf", "Hf", "B", "B", "B", "B", "B", "B", "B", "B", "B", "B", "B", "B", "B", "B", "Mg", "Mg", "Mg", "Mg", "Mg", "Mg", "Mg", "Mg", "Mg", "Mg", "Mg", "Mg", "Mg", "Mg", "Mg", "Mg", "Mg", "Mg", "Mg", "Mg", "Mg", "Mg", "Mg", "Mg", "Mg", "Mg", "Mg", "Mg"], "positions_angstrom": [[-3.132, -5.425, 5.5], [-4.698, -2.713, 5.5], [-6.264, 0.0, 5.5], [0.0, -5.425, 5.5], [-1.566, -2.713, 5.5], [-3.132, 0.0, 5.5], [-6.264, -5.425, 5.5], [-3.132, -3.617, 7.176], [-4.698, -0.904, 7.176], [-6.264, 1.808, 7.176], [0.001, -3.617, 7.176], [-1.566, -0.904, 7.176], [-1.566, -6.33, 7.176], [-6.264, -3.617, 7.176], [-1.567, -4.521, 7.176], [-3.133, -1.808, 7.176], [-4.699, 0.905, 7.176], [-6.265, -1.808, 7.176], [-0.0, -1.808, 7.176], [-0.0, -7.233, 7.176], [-4.699, -4.521, 7.176], [-3.132, -5.425, 8.914], [-4.698, -2.713, 8.914], [-6.265, 0.0, 8.914], [-0.0, -5.425, 8.914], [-1.566, -2.713, 8.914], [-3.132, 0.0, 8.914], [0.0, 0.0, 8.914], [-3.131, -3.618, 10.662], [-4.697, -0.905, 10.661], [-6.263, 1.808, 10.662], [0.002, -3.618, 10.662], [-1.565, -0.906, 10.661], [-1.565, -6.331, 10.662], [-6.264, -3.618, 10.662], [-1.564, -4.522, 10.662], [-3.131, -1.809, 10.661], [-4.696, 0.904, 10.661], [-6.263, -1.808, 10.661], [0.002, -1.809, 10.662], [0.002, -7.234, 10.661], [-4.697, -4.521, 10.661], [-3.129, -5.424, 12.397], [-4.698, -2.712, 12.396], [-6.262, 0.002, 12.397], [0.003, -5.424, 12.397], [-1.564, -2.713, 12.397], [-3.128, -0.0, 12.395], [0.002, 0.001, 12.397], [-3.135, -3.618, 14.128], [-4.694, -0.9, 14.127], [-6.26, 1.815, 14.132], [0.002, -3.612, 14.132], [-1.56, -0.908, 14.132], [-1.558, -6.332, 14.132], [-6.265, -3.616, 14.136], [-1.56, -4.522, 14.133], [-3.13, -1.812, 14.128], [-4.686, 0.907, 14.128], [-6.267, -1.803, 14.13], [0.002, -1.808, 14.135], [0.006, -7.234, 14.136], [-4.695, -4.52, 14.132], [-6.255, -5.437, 15.84], [-7.824, -2.699, 15.836], [-10.939, -2.71, 15.83], [-4.749, -2.702, 15.808], [-9.416, -0.038, 15.831], [-9.36, -5.46, 15.806], [-4.682, -8.086, 15.813], [-4.466, -5.907, 18.505], [-6.88, -3.953, 18.505], [-9.353, -2.006, 18.491], [-11.718, -0.07, 18.6], [-6.45, -0.939, 18.57], [-7.323, -6.991, 18.526], [-9.867, -5.077, 18.646], [-6.222, -5.63, 21.178], [-8.684, -3.692, 21.178], [-11.145, -1.755, 21.178], [-5.775, -2.53, 21.178], [-8.236, -0.592, 21.178], [-9.131, -6.792, 21.178], [-3.761, -7.568, 21.178], [-4.432, -5.888, 23.74], [-6.894, -3.951, 23.74], [-9.355, -2.013, 23.74], [-11.816, -0.075, 23.74], [-6.446, -0.85, 23.74], [-7.341, -7.051, 23.74], [-9.802, -5.113, 23.74]]}, "structure_relaxed_by_DFT": {"cell_angstrom": [[-7.831, 2.713, 0.0], [1.566, -8.138, 0.0], [0.0, 0.0, 29.24]], "elements": ["Hf", "Hf", "Hf", "Hf", "Hf", "Hf", "Hf", "B", "B", "B", "B", "B", "B", "B", "B", "B", "B", "B", "B", "B", "B", "Hf", "Hf", "Hf", "Hf", "Hf", "Hf", "Hf", "B", "B", "B", "B", "B", "B", "B", "B", "B", "B", "B", "B", "B", "B", "Hf", "Hf", "Hf", "Hf", "Hf", "Hf", "Hf", "B", "B", "B", "B", "B", "B", "B", "B", "B", "B", "B", "B", "B", "B", "Mg", "Mg", "Mg", "Mg", "Mg", "Mg", "Mg", "Mg", "Mg", "Mg", "Mg", "Mg", "Mg", "Mg", "Mg", "Mg", "Mg", "Mg", "Mg", "Mg", "Mg", "Mg", "Mg", "Mg", "Mg", "Mg", "Mg", "Mg"], "positions_angstrom": [[-3.132, -5.425, 5.5], [-4.698, -2.713, 5.5], [-6.264, 0.0, 5.5], [0.0, -5.425, 5.5], [-1.566, -2.713, 5.5], [-3.132, 0.0, 5.5], [-6.264, -5.425, 5.5], [-3.132, -3.617, 7.176], [-4.698, -0.904, 7.176], [-6.264, 1.808, 7.176], [0.001, -3.617, 7.176], [-1.566, -0.904, 7.176], [-1.566, -6.33, 7.176], [-6.264, -3.617, 7.176], [-1.567, -4.521, 7.176], [-3.133, -1.808, 7.176], [-4.699, 0.905, 7.176], [-6.265, -1.808, 7.176], [-0.0, -1.808, 7.176], [-0.0, -7.233, 7.176], [-4.699, -4.521, 7.176], [-3.132, -5.425, 8.914], [-4.698, -2.713, 8.914], [-6.265, 0.0, 8.914], [0.0, -5.425, 8.914], [-1.566, -2.713, 8.914], [-3.132, 0.0, 8.914], [0.0, 0.0, 8.914], [-3.132, -3.617, 10.646], [-4.699, -0.904, 10.646], [-6.265, 1.809, 10.647], [-0.0, -3.617, 10.647], [-1.566, -0.904, 10.647], [-1.566, -6.329, 10.646], [-6.265, -3.617, 10.647], [-1.566, -4.521, 10.648], [-3.132, -1.809, 10.646], [-4.699, 0.905, 10.646], [-6.265, -1.809, 10.646], [-0.0, -1.808, 10.647], [0.0, -7.234, 10.647], [-4.699, -4.521, 10.647], [-3.133, -5.426, 12.384], [-4.698, -2.713, 12.381], [-6.265, -0.0, 12.382], [-0.0, -5.425, 12.386], [-1.566, -2.712, 12.384], [-3.133, 0.0, 12.38], [-0.0, -0.0, 12.387], [-3.136, -3.617, 14.119], [-4.698, -0.904, 14.118], [-6.262, 1.809, 14.123], [0.002, -3.613, 14.119], [-1.567, -0.906, 14.12], [-1.564, -6.332, 14.118], [-6.263, -3.616, 14.121], [-1.568, -4.521, 14.124], [-3.136, -1.81, 14.117], [-4.696, 0.904, 14.118], [-6.266, -1.805, 14.118], [-0.0, -1.813, 14.119], [-0.003, -7.235, 14.118], [-4.699, -4.518, 14.119], [-6.262, -5.44, 15.853], [-7.829, -2.698, 15.848], [-10.943, -2.709, 15.845], [-4.748, -2.702, 15.823], [-9.42, -0.034, 15.844], [-9.366, -5.454, 15.812], [-4.682, -8.09, 15.83], [-4.463, -5.921, 18.531], [-6.878, -3.947, 18.532], [-9.357, -2.001, 18.511], [-11.731, -0.072, 18.61], [-6.449, -0.929, 18.589], [-7.335, -6.995, 18.551], [-9.858, -5.081, 18.639], [-6.221, -5.629, 21.171], [-8.682, -3.691, 21.171], [-11.144, -1.754, 21.171], [-5.774, -2.529, 21.171], [-8.235, -0.591, 21.171], [-9.13, -6.791, 21.171], [-3.76, -7.566, 21.171], [-4.431, -5.887, 23.734], [-6.892, -3.95, 23.734], [-9.354, -2.012, 23.734], [-11.815, -0.074, 23.734], [-6.445, -0.849, 23.734], [-7.34, -7.05, 23.734], [-9.801, -5.112, 23.734]]}, "work_of_adhesion_is_capped": "The calculated work to part is larger than the metal's own work of cohesion, so the work of adhesion is the latter. The work to part is the interface's, and a margin of under about 0.1 J/m² doesn't settle which would break first.", "notes_on_the_results": {"warnings": ["The first layer's atoms have moved sideways against one another by 1.1 Å in rms, so that layer has turned or rearranged under the rest of the film, and the results are for that structure. In PET-MAD this placing takes 3.34 J/m² to part, against a median of 3.34 for all 16.", "Relaxed from where they part, the two sides would give 4.22 J/m². The work to part is less, since a side lies lower when it's relaxed as it was first made."]}, "run_times": ["search of a film's placings with PET-MAD (91 atoms): 60 s on 16 vCPUs (AMD EPYC).", "r²SCAN+rVV10 relaxation of a slab, 5 runs (28 to 91 atoms): 24 to 366 s each on 16 vCPUs (Intel Xeon)."]}